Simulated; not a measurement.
{"formula": "TbFeO3", "space_group": "Pnma", "property": "relaxed structure and ground state", "method": {"name": "PBE0", "program": "our DFT code", "in_general": "The crystal is relaxed with density functional theory in our DFT code, a plane-wave PAW code, using PBE0, a hybrid functional with a quarter of exact exchange, with spin. DFT starts from a learned potential's guess (PET-MAD or PET-OMat) where that lies near the starting structure, and from the starting structure too where the guess goes far. A few collinear magnetic orders are tried wherever a moment survives, and the relaxation keeps the starting symmetry unless such an order lowers it. All this is at 0 K, for perfectly ordered crystals, without zero-point energy, spin–orbit coupling, a Hubbard U or long-range dispersion forces. Here r²SCAN relaxes each crystal first and searches its magnetic orders. PBE0 then relaxes it again on a coarser k-mesh, and its energy is corrected to the usual mesh by the change that r²SCAN shows between the two. In HSE06, where we tested it, that leaves an error of about 2 meV per atom in an insulator, and up to 20 in a metal. Where both functionals give a crystal no moments and a gap of over 0.15 eV, and r²SCAN shows that the coarser mesh displaces its structure, that is corrected in the same way.", "caveats": ["Holding 4f in the core can leave false steps in formation energy against La and Lu, which keep it in the valence. We haven't measured them in PBE0. A frozen 4f shell overstates the lanthanides' contraction. In our r²SCAN tests against measured cells, insulators' volumes were typically 2% too large with Pr or Nd and 1 to 2% too small with Dy to Tm, against 0.5% too large with Y, La or Lu.", "Our PAW files hold the 4f electrons of Tb in the core, as those of a trivalent ion, so its 4f moments and levels are left out unless a method treats that shell by name."]}, "notes": ["Tb is calculated as trivalent, with its 4f electrons held in the core, so their moment and levels are left out. Its PAW file is pslibrary's, regenerated by Quantum ESPRESSO 7.5's atomic code with an added f projector that was set by agreement with VASP.", "Holding 4f in the core can leave false steps in formation energy against La and Lu, which keep it in the valence. We haven't measured them in PBE0. A frozen 4f shell overstates the lanthanides' contraction. In our r²SCAN tests against measured cells, insulators' volumes were typically 2% too large with Pr or Nd and 1 to 2% too small with Dy to Tm, against 0.5% too large with Y, La or Lu."], "structure": {"cell": {"a": 5.594, "b": 7.622, "c": 5.292}, "sites": [["Tb", "4c", 0.0674, 0.25, 0.4816], ["Fe", "4a", 0, 0, 0], ["O", "4c", 0.4622, 0.25, 0.6086], ["O", "8d", 0.1968, 0.5562, 0.695]], "relaxed_in": "PBE0", "starting_structure": "a measured one from the Crystallography Open Database", "before_relaxation": {"space_group": "Pnma", "cell": {"a": 5.602, "b": 7.635, "c": 5.326}, "sites": [["Tb", "4c", 0.066, 0.25, 0.4815], ["Fe", "4a", 0, 0, 0], ["O", "4c", 0.458, 0.25, 0.61], ["O", "8d", 0.194, 0.553, 0.692]]}}, "values": {"volume_Å3_per_atom": 11.28, "density_g_per_cm3": 7.73, "band_gap_eV": 4.39, "least_direct_gap_eV": 4.39, "magnetic_order_without_4f_moments": "antiferromagnetic", "net_spin_moment_without_4f_moments_μB_per_formula_unit": 0.0, "largest_atomic_spin_moment_without_4f_moments_μB": 3.98}, "measured": ["Measured at an unlisted temperature: a = 5.602 Å, b = 7.635 Å and c = 5.326 Å (Bertaut et al., Solid State Communications, 1967; COD 1008091). The relaxed volume is 0.9% smaller. In the measured cell, the relaxed fractional coordinates put every atom within 0.04 Å of its measured place."], "notes_on_the_results": {"notes": ["Relaxed TbFeO₃: space group Pnma, 20 atoms in the primitive cell, 11.28 Å³ per atom, 7.73 g/cm³", "Neighbours: Tb has 8 O at 2.25 to 2.69 Å [1 more O at 3.18 Å]. Fe has 6 O (4 at 2.00 and 2 at 2.03 Å) [FeO₆ octahedron]. O1 has 2 Fe at 2.00 Å (144° apart) and 2 Tb at 2.25 and 2.31 Å. O2 has 2 Fe at 2.00 and 2.03 Å (146° apart) and 3 Tb (1 at 2.29, 1 at 2.49 and 1 at 2.69 Å). The shortest Tb–Fe distance is 3.08 Å, Tb–Tb 3.72 Å and Fe–Fe 3.81 Å.", "Formation energy: −2.786 eV per atom, from hcp Tb (space group P6_3/mmc), ferromagnetic bcc Fe (space group Im-3m) and O₂ molecules.", "Magnetism: antiferromagnetic, with no net moment. Spins are opposed in all of the Fe–Fe pairs at 3.81 Å and in all at 3.85 Å. The spins form alternating (110) layers, 2.3 Å apart. The pairs that O bridges at over 140° are Fe–O–Fe at 3.81 Å (144°) and 3.85 Å (146°), all opposed. The moments within atomic spheres, whose radii are about 0.4 of each atom's shortest bond and so grow with it, are Fe ±3.98 μB. Tb's 4f moment is left out, since its 4f electrons are held in the core. r²SCAN searched the magnetic orders from 18 collinear starts, and its best with opposed spins was then relaxed in PBE0, as were parallel spins. In PBE0 it lies 191 meV per Fe below them. In r²SCAN itself, the best order with opposed spins lies 283 meV per Fe below parallel spins.", "r²SCAN had relaxed the crystal to 11.27 Å³ per atom.", "Band gap (PBE0): 4.39 eV, direct, at the zone-boundary point k = (0, 0.5, 0.5). On this structure r²SCAN's gap is 1.66 eV, and direct. Here k is in the reciprocal axes of the conventional cell."]}, "run_times": {"this_calculation": ["The learned potential PET-OMat, first guess at the structure, which DFT may not use (20 atoms): 7 s on 4 vCPUs (AMD EPYC).", "Our DFT code, r²SCAN single point, 7 runs (20 atoms): from 15 s (72 k-points, light settings) to 43 s (24 k-points, spin-polarised) on 4 vCPUs, summing to 3.6 min.", "Our DFT code, r²SCAN single point, 21 runs (spin-polarised): from 6 s (20 atoms, 72 k-points, light settings) to 33 s (20 atoms, 192 k-points) on 16 vCPUs, summing to 6.1 min.", "Our DFT code, r²SCAN relaxation, 2 runs (20 atoms, spin-polarised): 38 s (90 k-points, 6 steps) and 45 s (36 k-points, 7 steps) on 16 vCPUs.", "Our DFT code, PBE0 single point, 4 runs (20 atoms, 24 k-points, spin-polarised): 95 s to 1.9 min each on 16 vCPUs (AMD EPYC), summing to 6.8 min.", "Our DFT code, PBEsol+U single point, 2 runs (20 atoms, 18 k-points, spin-polarised): 15 to 29 s each on 4 vCPUs (Intel Xeon).", "Our DFT code, PBE0 relaxation, 2 runs (20 atoms, 24 k-points, spin-polarised, 5 steps): 4.9 to 6.0 min each on 16 vCPUs (AMD EPYC).", "Our DFT code, r²SCAN single point with band energies, 2 runs (20 atoms, 180 k-points, spin-polarised): 40 s (bands at 101 k-points) and 47 s (bands at 20 k-points) on 16 vCPUs.", "Our DFT code, PBE0 single point with band energies (20 atoms, 32 k-points, bands at 1 k-point, spin-polarised): 3.6 min on 16 vCPUs (Intel Xeon).", "Together these used 8.4 vCPU-hours."]}}